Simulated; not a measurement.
{"formula": "Rh2PtGe4", "space_group": "C2/m", "property": "electric field gradients and quadrupole couplings", "method": {"name": "r²SCAN", "program": "dft", "known_error": "These runs use's own PAW data, which differ from the ground state's."}, "notes": ["The gradients are for atoms at rest. Vzz is the tensor's principal value of largest size. A coupling is the size of eQVzz/h, for the isotope's tabulated quadrupole moment Q (Stone, IAEA, INDC(NDS)-0833, 2021). A site's number counts its element's sites in the structure's order.", "Spin–orbit coupling is left out, which can move the gradients at and beside Pt. In our tests it moved some heavy elements' by next to nothing, and Bi's in Bi₂Se₃ by over half.", "We haven't compared a gradient at Pt with measurement, so the known error doesn't cover it."], "caution": "Some of these results are doubtful; see the notes after them.", "structure": {"cell": {"a": 12.332, "b": 3.31, "c": 6.229, "beta": 115.29}, "sites": [["Rh", "4i", 0.2547, 0, 0.3072], ["Pt", "2a", 0, 0, 0], ["Ge", "4i", 0.0927, 0, 0.4614], ["Ge", "4i", 0.35, 0, 0.0285]], "relaxed_in": "r²SCAN", "starting_structure": "a calculated one from the Alexandria database"}, "values": {"sites": {"Rh": {"Vzz_1e21_V_per_m2": 6.03, "asymmetry": 0.86}, "Pt": {"Vzz_1e21_V_per_m2": 18.8, "asymmetry": 0.63, "Vzz_axis": "along b"}, "Ge1": {"Vzz_1e21_V_per_m2": -9.89, "asymmetry": 0.57, "isotope": "73Ge", "quadrupole_coupling_size_MHz": 46.9, "highest_NQR_line_MHz": 7.6}, "Ge2": {"Vzz_1e21_V_per_m2": -10.0, "asymmetry": 0.32, "isotope": "73Ge", "quadrupole_coupling_size_MHz": 47.6, "highest_NQR_line_MHz": 7.86}}}, "ground_state": {"method": "r²SCAN", "program": "dft", "energy_above_hull_meV_per_atom": 65, "magnetic_order": "none"}, "notes_on_the_results": {"notes": ["By Löwdin's projections in the DFT code, Pt's d orbitals hold 8.95 electrons, and dxy + dx²−y² − (dxz + dyz)/2 − dz² is −0.05, with z along the axis of Vzz. These counts move charge from anions to cations, so they compare only between sites with like neighbours, and to about 0.03 electron. A positive imbalance makes Vzz more positive, but uneven p orbitals, which aren't counted, often outweigh it.", "The gradient at Pt is what is left of large parts that cancel.", "At Rh, Ge1 and Ge2, a coarser mesh of k-points may change the gradient by up to a quarter, or by 0.04 × 10²¹ V/m² where it is small.", "Where the asymmetry is near 1, Vzz's sign and axis say little."]}, "run_times": {"this_property": ["r²SCAN single point with electric field gradients (7 atoms, 3,900 k-points): 75 s on 16 vCPUs (Intel Xeon).", "r²SCAN single point with electric field gradients on a coarser k-mesh as a check (7 atoms, 1,600 k-points): 2.2 min on 4 vCPUs (Intel Xeon).", "r²SCAN single point (7 atoms, 864 k-points): 15 s on 16 vCPUs (AMD EPYC).", "Together these used 33 vCPU-minutes."]}}